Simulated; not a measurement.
{"formula": "Fe4N", "space_group": "Pm-3m", "property": "relaxed structure and ground state", "method": {"name": "LAK", "program": "VASP 6.6.1", "in_general": "The crystal is relaxed with density functional theory in VASP, a plane-wave PAW code, using LAK, a meta-GGA functional, with spin. DFT starts from a learned potential's guess (PET-MAD or PET-OMat) where that lies near the starting structure, and from the starting structure too where the guess goes far. A few collinear magnetic orders are tried wherever a moment survives, and the relaxation keeps the starting symmetry unless such an order lowers it. All this is at 0 K, for perfectly ordered crystals, without zero-point energy, spin–orbit coupling, a Hubbard U or long-range dispersion forces. VASP gives the energies, forces and stresses, and our own optimiser moves the atoms and the cell, with the stress corrected for the finite cutoff.", "caveats": ["This is the accepted structure, with N in an octahedron of Fe. It has also been described in P-43m."]}, "values": {"volume_Å3_per_atom": 11.5, "density_g_per_cm3": 6.85, "formation_energy_eV_per_atom": 0.0, "band_gap_eV": 0.0, "magnetic_order": "ferromagnetic", "net_spin_moment_μB_per_formula_unit": 11.19, "largest_atomic_spin_moment_μB": 3.15}, "structure": {"cell": {"a": 3.86}, "sites": [["Fe", "1a", 0, 0, 0], ["Fe", "3c", 0, 0.5, 0.5], ["N", "1b", 0.5, 0.5, 0.5]], "relaxed_in": "LAK", "starting_structure": "a calculated one from the Alexandria database", "before_relaxation": {"space_group": "Pm-3m", "cell": {"a": 3.793}, "sites": [["Fe", "1a", 0, 0, 0], ["Fe", "3c", 0, 0.5, 0.5], ["N", "1b", 0.5, 0.5, 0.5]]}}, "notes_on_the_results": {"notes": ["Relaxed Fe₄N: space group Pm-3m, 5 atoms in the primitive cell, 11.50 Å³ per atom, 6.85 g/cm³", "Neighbours: Fe1 has 12 Fe at 2.73 Å [cuboctahedron]. Fe2 has 2 N at 1.93 Å (180° apart) and 12 Fe at 2.73 Å. N has 6 Fe at 1.93 Å [NFe₆ octahedron].", "Formation energy: 0.000 eV per atom, from ferromagnetic bcc Fe (space group Im-3m) and N₂ molecules.", "Magnetism: ferromagnetic, with a net moment of 11.19 μB per formula unit (μ₀M = 2.269 T). The pairs that N bridges at over 140° are Fe–N–Fe at 3.86 Å (180°). The moments within atomic spheres, whose radii are about 0.4 of each atom's shortest bond and so grow with it, are Fe1 3.15, Fe2 2.76, N 0.10 μB.", "This is the lowest state found from 11 collinear starts. On the structure relaxed from parallel spins, rougher runs with fewer k-points give the states these energies in meV per Fe, by the share of pairs that are opposed: parallel, 0; 1/3 of Fe1–Fe2 at 2.73 Å, 2/3 of Fe2–Fe2 at 2.73 Å and none of bridged Fe2–Fe2 at 3.87 Å, +184; 1/4 of Fe1–Fe2 at 2.73 Å, 1/4 of Fe2–Fe2 at 2.73 Å and half of bridged Fe2–Fe2 at 3.87 Å, +186; half of Fe1–Fe2 at 2.73 Å, half of Fe2–Fe2 at 2.73 Å and all of bridged Fe2–Fe2 at 3.87 Å, +288. With each relaxed and with the full k-points, the best other state of short period (2/3 of Fe1–Fe2 at 2.73 Å, 2/3 of Fe2–Fe2 at 2.73 Å and none of bridged Fe2–Fe2 at 3.87 Å) lies 374 meV per Fe higher. An order that turns over less often, as with two layers up and two down, or unevenly, as with one spin in four, lies closer to parallel spins, at +154 meV per Fe with the full k-points, but isn't counted as the best other state. At least one more order whose period is longer than the shortest in its direction lies closer too, and isn't counted either. The list leaves out further states, from +226 up.", "Band gap (LAK): none, so it is a metal. The density of states at the Fermi level, averaged over about 0.1 eV, is 0.48 per eV per atom. Its spin polarisation is 82%, in favour of the minority spin."]}, "run_times": {"this_calculation": ["The learned potential PET-OMat, first guess at the structure, which DFT may not use (5 atoms): 9 s on 4 vCPUs (AMD EPYC).", "VASP, LAK single point, 15 runs: from 54 s (5 atoms, 5×5×5 k-mesh, spin-polarised, light settings) to 39 min (5 atoms, 500 k-points, spin-polarised, light settings) on 4 vCPUs (AMD EPYC), summing to 2.4 h.", "VASP, LAK single point, 2 runs (spin-polarised): 15 min (20 atoms, 108 k-points, light settings) and 18 min (10 atoms, 384 k-points) on 16 vCPUs (AMD EPYC).", "The learned potential PET-OMat, finite-difference Hessian to precondition DFT's relaxation, 8 runs: from 9 s (5 atoms) to 12 s (10 atoms) on 4 vCPUs (AMD EPYC), summing to 81 s.", "VASP, LAK relaxation (5 atoms, 500 k-points, spin-polarised, 5 steps): 7.0 min on 4 vCPUs (AMD EPYC).", "VASP, LAK relaxation, 7 runs (spin-polarised): from 4.5 min (5 atoms, 864 k-points, 3 steps) to 62 min (10 atoms, 192 k-points, 8 steps) on 16 vCPUs, summing to 2.2 h.", "VASP, LAK single point with band energies (5 atoms, 864 k-points, bands at 85 k-points, spin-polarised): 5.4 min on 4 vCPUs (Intel Xeon).", "Together these used 54 vCPU-hours."]}}